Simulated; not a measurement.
{"formula": "InS", "space_group": "Pnnm", "property": "point defect", "of": {"defect": "interstitial H"}, "method": {"name": "r²SCAN supercell at one k-point, searched from several starting structures in PBEsol, corrected for its size, and set against HSE06's band edges", "program": "VASP 6.6.1, with our DFT code for the band edges and the permittivity, and pydefect 0.10.1 for the correction", "known_error": "Hydrogen's levels were 0.07 eV from measured ones on average in eight semiconductors; formation energies were 0.5 eV off for Schottky and Frenkel pairs, nearly all in halides, and a like calculation of neutral oxygen vacancies was 0.8 eV off."}, "notes": ["Charges from +1 to −1 were calculated, in a supercell of 48 atoms whose images lie 10.2 Å apart. There, at one mean-value k-point, away from Γ, VASP relaxed 13 defect structures with PBEsol, and then, with r²SCAN, the best at each charge that the defect held. A relaxation stops, often at its first step in the second functional, once it is predicted to gain under 4 meV more in the first or 8 meV in the second, and that gain is counted. One that runs out of steps may have up to 50 meV left. The size correction (after Kumagai and Oba) uses a static permittivity of 12.7 to 15.5 by axis.", "H₂ is taken as no richer than at 1000 K and 1 bar, and all else is at 0 K. Steam and hydrogen's other gaseous compounds are counted only as solids at 0 K, so in a crystal that hydrogen reduces easily the true formation energy is higher.", "Only the nearest neighbours are listed, so longer bonds may be left out.", "The remaining notes are on the crystal's structure and ground state.", "The gap in r²SCAN is typically 20 to 30% too narrow, by our tests."], "caution": "Some of these results are doubtful; see the notes after them.", "values": {"host_band_gap_eV": 2.2, "stable_charges": [1, -1], "transition_levels": [{"charges": "+1/-1", "above_valence_band_eV": 1.71, "below_conduction_band_eV": 0.49}], "formation_energy_with_fermi_level_at_valence_band_top_eV": {"+1": 0.12, "-1": 3.53}, "formation_energy_with_fermi_level_in_mid_gap_eV": 1.21, "growth_for_these_energies": {"favours_the_defect": "most", "chemical_potentials_from_elements_at_0_K_eV": {"H": -0.71}, "in_equilibrium_with": ["H₂ gas at 1000 K and 1 bar"]}}, "structure": {"cell": {"a": 4.703, "b": 10.658, "c": 3.964}, "sites": [["In", "4g", 0.124, 0.1194, 0], ["S", "4g", 0.0417, 0.6552, 0]], "relaxed_in": "r²SCAN", "starting_structure": "a measured one from the Crystallography Open Database"}, "ground_state": {"method": "r²SCAN", "program": "our DFT code", "energy_above_hull_meV_per_atom": 0, "magnetic_order": "none"}, "notes_on_the_results": {"notes": ["Aligned by the mean electrostatic potential, HSE06's valence-band top lies 0.28 eV below r²SCAN's, and its conduction-band bottom 0.13 eV above r²SCAN's, whose gap is 1.79 eV with the supercell's settings. Unless it is said below, a deep level stays put while those edges move, so its depth changes by that edge's shift.", "The level (+1/−1) takes more than one electron at once (negative U), and there the charge 0 lies 0.46 eV higher by a hydrogen-like estimate.", "At a charge of +1, it has 1 S at 1.34 Å. At a charge of −1, it has 2 In at 1.93 Å.", "Another form of this crystal is 5 meV per atom lower, so this one may be unstable to a distortion that this supercell can't hold.", "The remaining notes are on the crystal's structure and ground state.", "Its volume ends 7% larger than in the measured structure from which it began, which is beyond the usual error."]}, "run_times": {"this_property": ["Our DFT code, r²SCAN single point (8 atoms, 48 k-points): 4 s on 4 vCPUs (AMD EPYC).", "Our DFT code, HSE06 single point with band energies (8 atoms, 64 k-points, bands at 6 k-points): 62 s on 16 vCPUs (AMD EPYC).", "Our DFT code, r²SCAN single point with band energies (8 atoms, 96 k-points, bands at 4 k-points): 6 s on 4 vCPUs (AMD EPYC).", "Our DFT code, r²SCAN DFPT Γ-point phonons, permittivity and Born charges with their ground state (8 atoms, 80 k-points, further k-points of its own for the field's response): 22 s on 16 vCPUs (AMD EPYC).", "pydefect, finite-size charge corrections, 13 runs: 2 to 3 s each on 4 vCPUs (AMD EPYC), summing to 34 s.", "Its runs, timed or not, include those on the perfect crystal, and any on an element, but not those behind its hull of competing phases."]}}